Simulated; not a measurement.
{"formula": "KSrCeCl6", "space_group": "P-31c", "property": "magnetic ordering temperature, exchange couplings and magnons", "method": {"name": "r²SCAN+U (U = 1 eV on Ce) fit to collinear orders' energies, with a classical Monte Carlo", "program": "The DFT code and UppASD 6.0.2", "known_error": "Our tests had too few crystals with such spins to give its error."}, "notes": ["These values belong to the calculated collinear order, which may well not be the real one, and another order would have others.", "The couplings are from the energies of collinear orders, with the relaxed crystal held. 9 runs were made, in cells of up to 36 atoms. The k-meshes have 9 to 18 points.", "The remaining notes are on the crystal's structure and ground state.", "In our tests on UO₂, CeO₂ and CeF₃, the gap in r²SCAN+U was about 1 to 3 eV too narrow (against the measured gaps in Chen and Kaltsoyannis, J. Phys. Chem. C 126, 11426, 2022; Lukens et al., Chemical Science, 2023; and Itoh et al., Journal of Luminescence, 2009).", "r²SCAN+U can choose the wrong magnetic order, or give one to a crystal that really has none."], "caution": "Some of these results are doubtful; see the notes after them.", "structure": {"cell": {"a": 7.466, "c": 12.858}, "sites": [["K", "2b", 0, 0, 0], ["Sr", "2c", "1/3", "2/3", 0.25], ["Ce", "2d", "2/3", "1/3", 0.25], ["Cl", "12i", 0.0125, 0.3666, 0.6318]], "relaxed_in": "r²SCAN+U (U = 1 eV on Ce)", "starting_structure": "a calculated one from the Alexandria database"}, "values": {"curie_temperature_K": null}, "ground_state": {"method": "r²SCAN+U", "program": "dft", "energy_above_hull_meV_per_atom": 52, "magnetic_order": "ferromagnetic", "kind_of_order_is_decided_in_this_method": false}, "notes_on_the_results": {"notes": ["Because of the f moments of Ce, none of the figures below is given as a value.", "They are fitted to E = −Σ J e·e over pairs of unit vectors, so a positive J favours parallel spins. There are 2 couplings, out to 7.7 Å, which take in those of longer bonds. The fit misses the energies by 0.00 meV per spin, where those energies span 0.00 meV per spin. The spins are Ce 1.0 μB, by the orders' net moments. Spin–orbit coupling is left out, and the functional describes the f moments of Ce badly, so what follows may be far from the truth.", "No coupling reaches 0.01 meV, so its spins are as good as free, and there are no values.", "The remaining notes are on the crystal's structure and ground state.", "The magnetic order is undecided, since the lowest states are too close to rank with confidence. The spins lie 7.5 Å or more apart and hardly couple, so they would be paramagnetic at all but the lowest temperatures."]}, "run_times": {"this_property": ["r²SCAN+U single point, 2 runs (18 atoms, 18 k-points, spin-polarised): 75 s to 1.8 min each on 4 vCPUs (Intel Xeon).", "r²SCAN+U single point, 7 runs (36 atoms, spin-polarised): from 43 s to 87 s (both of those: 12 k-points) on 16 vCPUs (Intel Xeon), summing to 6.5 min.", "Together these used 1.9 vCPU-hours."]}}